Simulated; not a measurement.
{"property": "XPS core-level shifts at a defect", "host": "tetragonal SrTiO₃", "formula": "SrTiO3", "space_group": "I4/mcm", "defect": "Mg on a site of Ti next to Nb on a site of Ti", "symbol": "Mg_Ti–Nb_Ti(-1)", "charge": -1, "series": ["Core-level shifts of Mg in tetragonal SrTiO₃", "Core-level shifts of Nb in tetragonal SrTiO₃", "Core-level shifts of the host's atoms around a guest on a site of Ti next to Nb on a site of Ti in tetragonal SrTiO₃"], "method": "Every value is calculated by DFT, and not measured, in the plane-wave PAW program VASP 6.6.1. The cell has 130 sites, on a lattice from r²SCAN in our DFT code, with one mean-value k-point, a cutoff of 410 eV and the PAW files Mg_GW, Nb_sv, O, Sr_sv and Ti_sv. The start is the lowest state of this charge in an earlier search of many sites, shapes and spins, in r²SCAN and HSE06. Its relaxation is in the meta-GGA r²SCAN, as a closed shell. That state's bonds, charges and core levels are used to choose at most three atoms, within 5.5 Å of the defect. On that structure, r²SCAN, the screened hybrid HSE06 and the GGA PBEsol give each one's binding energy as the difference of two total energies (ΔSCF), without and with a whole core hole. Its electron leaves the cell, the valence electrons relax, and the atoms and the other core electrons are held. The hole has no spin, and there is no spin–orbit coupling. Such an energy holds a constant of the PAW file, so only its shift is given, from a reference in the same supercell. Our own code aligns each cell with the perfect one by its far atoms' core levels, and takes out the potential of a charged defect's images, as Kumagai and Oba's point charges (Phys. Rev. B 89, 195205) in the crystal's calculated static permittivity. Bader charges are from critic2, with the smooth valence density summed in the whole density's basins, so they can differ from all-electron ones. The warm-ups start from neutral atoms' density, which in a charged cell draws a harmless warning from VASP's mixer (BRMIX).", "definitions": "A positive shift is to a higher binding energy. It's that between two peaks of one sample, with one Fermi level, in the limit of few defects. A defect that moves the Fermi level also moves all the peaks together, which isn't counted. A charged defect's own potential is counted, with no screening by free carriers or by a nearby defect of the other sign. The initial-state part is from the Kohn–Sham core level in the ground state, and the screening part is the rest, which is negative where the electrons screen the hole better than at the reference. The final state is the one that an SCF with a closed shell reached, and there are no satellites, widths or intensities. Few atoms lie beside a dilute defect, so a shift doesn't show that its peak could be seen. A small v is a vacancy.", "lab_check": "This method missed its lab check, whose mark was a mean miss of 25%. On 36 shifts of a host's atom with one or two known bonds changed, r²SCAN's mean miss was 0.63 eV, or 56% of the measured shifts' mean size (59% in HSE06 and 52% in PBEsol). Of the 34 that were measured at 0.3 eV or more, it gave 33 the right sign and 1 almost no shift, but it gave the smaller shift of Si–H in silicon the wrong sign. All are lines of O, C, Si, Ge or As, so no metal's line was checked, and none was measured at a lone defect in a bulk crystal. They are of the same bond at a surface, at an interface or in a film, where its strain, screening and charge differ. Our shift was too large in 13 of the 14 where our defect was charged (mostly O–H), and too small in 15 of the 22 where it was neutral. On 6 shifts between two forms of a guest, mostly in heavily doped or implanted samples, r²SCAN's mean miss was 2.55 eV (89%), with every sign right. Most of that miss is from two shifts in SiO₂ between forms of opposite charge, which it made about 2.5 times too large.", "known_error": "In our tests in r²SCAN, a cell about twice as large moved 35 shifts at 16 charged defects by a mean 0.02 eV (1.5% of their mean size) and at most 0.08, and 12 shifts at 6 neutral ones by a mean 0.04 eV (6%) and at most 0.15, at a deep defect in silicon. A cutoff of 600 eV with harder PAW files for the light elements moved 20 shifts by a mean 0.01 eV (0.7%). Like atoms' core levels in the perfect cells differ by up to 0.04 eV, and mostly by under 0.01, so a shift of under 0.1 eV means little. Searching 61 defects again, with three times the random moves, found a lower state at 7 of their 183 stable charges (4%).", "notes": ["In our test on one pair of gas molecules, the frozen core of this PAW file for Mg made the Mg 2p shift 13% larger than all-electron ΔSCF's in PySCF."], "lines": [{"line": "Mg 2p", "atom": "Mg1", "which": "the defect's own Mg", "neighbours_in_r²SCAN": "6 O at 2.01 to 2.03 Å", "Bader_charge_in_r²SCAN_e": 1.67, "against": "the line of Mg_Ti(-2) in the same crystal", "shift_eV": {"r²SCAN": -0.01, "HSE06": 0.0, "PBEsol": -0.01}, "agreement_between_methods": "The three methods agree that it's within 0.1 eV of zero. They span 0.01 eV.", "parts_in_r²SCAN_eV": {"initial_state": -0.02, "screening": 0.01}, "alignment_and_images_included_in_r²SCAN_eV": 0.07, "reference_sites_in_r²SCAN": [{"neighbours": "6 O at 2.02 to 2.03 Å", "Bader_charge_e": 1.67}]}, {"line": "Nb 3d", "atom": "Nb2", "which": "the defect's own Nb", "neighbours_in_r²SCAN": "6 O at 1.90 to 2.01 Å", "Bader_charge_in_r²SCAN_e": 2.78, "against": "the line of Nb_Ti(+1) in the same crystal", "shift_eV": {"r²SCAN": -0.08, "HSE06": -0.1, "PBEsol": -0.07}, "agreement_between_methods": "The three methods agree that it's within 0.1 eV of zero. They span 0.03 eV.", "parts_in_r²SCAN_eV": {"initial_state": -0.13, "screening": 0.05}, "alignment_and_images_included_in_r²SCAN_eV": -0.07, "reference_sites_in_r²SCAN": [{"neighbours": "6 O at 1.96 to 1.98 Å", "Bader_charge_e": 2.79}]}, {"line": "O 1s", "atom": "O3", "which": "the O whose bonds the defect changes most, or one of several such, which is on or near a site of its own, 1.9 Å from the nearest part of the defect", "neighbours_in_r²SCAN": "1 Nb at 1.90 Å, 1 Mg at 2.01 Å and 4 Sr at 2.64 to 2.94 Å", "Bader_charge_in_r²SCAN_e": -1.33, "against": "the line of O on the same kind of site in the perfect crystal", "shift_eV": {"r²SCAN": 0.17, "HSE06": 0.14, "PBEsol": 0.16}, "shift_from_the_mean_line_of_all_its_sites_eV": {"r²SCAN": 0.16, "HSE06": 0.13, "PBEsol": 0.15}, "agreement_between_methods": "The three methods agree on the sign. They span 0.03 eV, or 19% of their mean size.", "parts_in_r²SCAN_eV": {"initial_state": -0.04, "screening": 0.21}, "alignment_and_images_included_in_r²SCAN_eV": 0.0, "reference_sites_in_r²SCAN": [{"is_this_atom's": true, "share": 0.67, "neighbours": "2 Ti at 1.96 Å and 4 Sr at 2.67 to 2.85 Å", "Bader_charge_e": -1.31, "shift_from_the_mean_eV": 0.0}, {"share": 0.33, "neighbours": "2 Ti at 1.96 Å and 4 Sr at 2.76 Å", "Bader_charge_e": -1.31, "shift_from_the_mean_eV": 0.01}]}], "structure_in_r²SCAN": {"shape": "One Mg lies on a 6-fold site of Ti, with 6 O at 2.01 to 2.03 Å. One Nb lies on a 6-fold site of Ti, with 6 O at 1.90 to 2.01 Å. Those two atoms are 3.89 Å apart.", "largest_force_eV_per_Å": 0.02, "triplet_above_the_closed_shell_at_this_structure_and_k_point_eV": 2.67, "nearest_and_most_shifted_atoms": {"columns": "atom, x, y and z (Å from the defect's middle), Bader charge (e), and initial-state shift (eV; Mg 2p, Nb 3d, O 1s, Sr 3d and Ti 2p) from its own site in the perfect crystal, or for one of the defect's own atoms from its reference", "rows": ["Mg1 1.377 1.372 0.001 +1.67 -0.02", "Nb2 -1.377 -1.372 -0.001 +2.78 -0.13", "O3 -0.186 0.106 -0.002 -1.33 -0.04", "O4 -2.937 -0.177 -0.018 -1.32 +0.17", "O5 -1.382 -1.419 -1.971 -1.32 +0.24", "O6 -1.398 -1.391 1.977 -1.32 +0.23", "O7 0.135 -2.654 0.012 -1.32 +0.19", "O8 -2.642 -2.934 0.016 -1.32 +0.06", "O9 2.917 2.675 -0.001 -1.32 -0.31", "O10 1.362 1.384 -2.026 -1.33 -0.34", "O11 1.383 1.349 2.029 -1.33 -0.33", "O12 0.072 2.925 0.014 -1.32 -0.36", "O13 2.667 -0.195 -0.012 -1.33 -0.31", "Sr14 1.371 4.080 -1.936 +1.62 +0.04", "Sr15 1.371 4.079 1.942 +1.62 +0.02", "Sr16 4.099 1.341 1.935 +1.62 +0.03", "Ti17 4.110 4.061 0.001 +2.28 -0.27", "Ti18 -1.354 4.073 0.015 +2.27 -0.28", "Ti19 1.361 1.338 -3.859 +2.27 -0.29"]}, "references": {"Mg_Ti(-2)": "One Mg lies on a 6-fold site of Ti, with 6 O at 2.02 to 2.03 Å.", "Nb_Ti(+1)": "One Nb lies on a 6-fold site of Ti, with 6 O at 1.96 to 1.98 Å."}, "primitive_cell_Å": ["-5.5178 0.0000 0.0000", "0.0000 -5.5178 0.0000", "2.7589 2.7589 3.9129"], "supercell_matrix": [[-2, 1, 0], [-1, -1, 1], [2, 1, 3]], "nearest_image_Å": 12.3}, "run_times": ["r²SCAN relaxation in VASP, with core levels and a triplet's single point, 3 runs (130 atoms): 937 to 1,565 s each on 16 vCPUs (AMD EPYC, Intel Xeon).", "r²SCAN relaxation of the perfect cell in VASP, with core levels and Bader charges (130 atoms): 259 s on 16 vCPUs (AMD EPYC).", "r²SCAN single point in VASP, and its Bader charges in critic2, 4 runs (130 atoms): 240 to 336 s each on 16 vCPUs (AMD EPYC, Intel Xeon).", "r²SCAN single points without a core hole and with each, in VASP, from a semilocal warm-up, 4 runs (130 atoms): 375 to 2,169 s each on 16 vCPUs (AMD EPYC).", "HSE06 single point without a core hole, in VASP, from a semilocal warm-up, 4 runs (130 atoms): 916 to 1,462 s each on 16 vCPUs (AMD EPYC).", "HSE06 single point with a core hole, in VASP, from a semilocal warm-up, 7 runs (130 atoms): 908 to 1,387 s each on 16 vCPUs (AMD EPYC, Intel Xeon).", "PBEsol single points without a core hole and with each, in VASP, from a semilocal warm-up, 4 runs (130 atoms): 167 to 545 s each on 16 vCPUs (AMD EPYC).", "PBEsol single point without a core hole, in VASP, from a semilocal warm-up (130 atoms): 203 s on 16 vCPUs (AMD EPYC)."]}